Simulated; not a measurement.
{"formula": "Na2AmO2(BO3)", "space_group": "Cmcm", "property": "relaxed structure and formation energy", "method": {"name": "r²SCAN", "program": "dft", "known_error": "On compounds of Pa to Cm in our tests, with or without rVV10, it missed over 50 measured formation enthalpies by 0.07 to 0.08 eV per atom and 147 volumes by 2.2% on average."}, "notes": ["DFT took every step of the relaxation. No distortion of lower symmetry was looked for, except any that an order of spins or orbitals brings, so the crystal may be unstable against one.", "The values with spin–orbit coupling rest on a further run, with no atom moved and the spins started along c. All the others leave it out. With Pa to Cm we haven't tested the coupling's effect on the formation energy against measurement, and it can differ much between functionals and between programs.", "The hull is built from a list of measured and predicted phases of these elements, in the same method. Most of those were relaxed by a learned potential and then loosely by DFT, which in a few left the potential's cell as it was.", "In our tests the cohesive energies of Th to Cm missed by up to 1 eV per atom.", "The density takes Am's mass number as 243.", "A label such as O1 counts that element's sites, in the structure's order.", "Our list of phases has no other structure of this formula, so none was compared.", "Nearly all the compounds of Am from which the hull is built are copies of like elements' compounds, so a missing competing phase is likelier than usual.", "A partly filled 5f shell has several states in r²SCAN, and a calculation can end in one that is up to 0.1 eV per atom above the lowest, with another gap and another ranking of the magnetic orders. In our tests against measurement, r²SCAN bound trivalent americium too weakly, by about 0.8 eV for each Am atom, and tetravalent by 0.4. So it can make americium divalent where it really isn't.", "The moments on americium are the spins alone, without the orbital moment, which opposes the spin and is usually as large or larger. The real moments on americium, and their order, may be quite different, or they may vanish.", "Americium has no stable isotope, so this crystal is radioactive.", "Its gap is called direct or indirect in the zone of the magnetic cell, which is twice as large as the crystal's primitive cell and folds its bands. r²SCAN puts the filled 5f levels of americium too high and the empty ones too low, so the real gap may be much wider than r²SCAN's, as it was by 1.5 to 2 eV in our tests of three dioxides.", "r²SCAN can choose the wrong magnetic order, or give one to a crystal that really has none."], "caution": "Some of these results are doubtful; see the notes after them.", "values": {"formation_energy_eV_per_atom": -2.42, "energy_above_hull_meV_per_atom": 5, "cohesive_energy_eV_per_atom": 5.18, "band_gap_eV": 0.56, "gap_is_direct": false, "least_direct_gap_eV": 0.69, "density_g_per_cm3": 5.63, "volume_Å3_per_atom": 12.45, "magnetic_order": "antiferromagnetic", "kind_of_order_is_decided_in_this_method": true, "net_moment_μB_per_formula_unit": 0.0, "formation_energy_with_spin_orbit_eV_per_atom": -2.479, "band_gap_with_spin_orbit_eV": 0.52, "dimensions_of_bonding": 3, "is_polar": false, "nearest_neighbours_Å": {"B–O": 1.36, "Am–O": 1.88, "Na–O": 2.37}, "neighbours": {"Na": "8 O at 2.37 to 2.86 Å [2 more O at 3.39 Å]", "Am": "7 O (2 at 1.88 and 5 at 2.32 to 2.49 Å, the nearest two 174° apart) [distorted AmO₇ pentagonal bipyramid]", "B": "3 O (1 at 1.36 and 2 at 1.37 Å)", "O1": "1 B at 1.36 Å, 1 Am at 2.32 Å and 4 Na at 2.49 Å", "O2": "1 B at 1.37 Å, 2 Am at 2.33 and 2.49 Å and 2 Na at 2.78 Å", "O3": "1 Am at 1.88 Å and 4 Na (2 at 2.37 and 2 at 2.86 Å)"}, "shortest_distances_of_other_pairs_Å": {"Na–B": 2.82, "Na–Am": 3.42, "Na–Na": 3.48, "Am–Am": 3.97}, "lowest_mixture_of_other_formulas": [{"formula": "NaBO2", "space_group": "R-3c", "share_of_atoms": 0.444, "formation_energy_eV_per_atom": -2.435, "structure_is_from": "the Materials Project"}, {"formula": "Na2AmO4", "space_group": "Pbam", "share_of_atoms": 0.389, "formation_energy_eV_per_atom": -2.127, "structure_is_by_analogy": true}, {"formula": "AmO2", "space_group": "Fm-3m", "share_of_atoms": 0.167, "formation_energy_eV_per_atom": -3.092}], "energy_above_that_mixture_meV_per_atom": 5}, "structure": {"cell": {"a": 9.749, "b": 6.609, "c": 6.957}, "sites": [["Na", "8e", 0.1822, 0, 0], ["Am", "4c", 0, 0.3559, 0.25], ["B", "4c", 0, 0.7985, 0.25], ["O", "4c", 0, 0.005, 0.25], ["O", "8f", 0, 0.3112, 0.5824], ["O", "8g", 0.1924, 0.3423, 0.25]], "relaxed_in": "r²SCAN", "before_relaxation": {"source": "a guess, made by putting other elements into another crystal's structure, with its cell estimated from like compounds, by learned potentials and a fit to DFT's volumes", "space_group": "Cmcm", "cell": {"a": 10.063, "b": 6.573, "c": 6.899}, "sites": [["Na", "8e", 0.1874, 0, 0], ["Am", "4c", 0, 0.3598, 0.25], ["B", "4c", 0, 0.8054, 0.25], ["O", "4c", 0, 0.0114, 0.25], ["O", "8f", 0, 0.3053, 0.5816], ["O", "8g", 0.1908, 0.3481, 0.25]]}}, "notes_on_the_results": {"notes": ["Through its 8 O, Na shares faces with 3 Na and 2 Am, edges with 2 Na and 2 B, and corners with 6 Na and 4 Am. Through its 7 O, Am shares faces with 4 Na, edges with 2 Am and 1 B, and corners with 8 Na and 3 B. Through its 3 O, B shares edges with 4 Na and 1 Am, and corners with 3 Am.", "The formation energy is relative to bcc Na, distorted double hcp Am (antiferromagnetic in r²SCAN, unlike the real metal), α-rhombohedral B and O₂ molecules.", "The relaxed crystal is itself among the listed phases, one built by analogy with a form of Na₂UBO₅.", "In its magnetic order, a distortion shifts atoms by up to 0.05 Å, which is averaged out in the structure that is given. Before that averaging, Am has 7 O (2 at 1.88 and 5 at 2.32 to 2.54 Å).", "Spin–orbit coupling changes the gap by at most a third, and on average narrows the direct gaps by under a third of the least one, so the bands are taken not to be inverted by it. Its band edges weren't searched for again with spin–orbit coupling, so its gap with that may be too wide."]}, "run_times": {"relaxation_and_ground_state": ["r²SCAN single point, 5 runs (18 atoms, spin-polarised): from 35 s to 60 s (both of those: 96 k-points, light settings) on 4 vCPUs (Intel Xeon), summing to 3.8 min.", "r²SCAN single point, 24 runs (spin-polarised): from 11 s (18 atoms, 144 k-points, light settings) to 3.2 min (36 atoms, 72 k-points, light settings) on 16 vCPUs (Intel Xeon), summing to 27 min.", "r²SCAN relaxation, 3 runs (spin-polarised): from 88 s (18 atoms, 72 k-points, 9 steps) to 5.7 min (36 atoms, 75 k-points, 9 steps) on 16 vCPUs (Intel Xeon), summing to 13 min.", "r²SCAN single point with band energies, 3 runs (36 atoms, spin-polarised): from 40 s (32 k-points, bands at 12 k-points) to 4.2 min (96 k-points, bands at 32 k-points) on 16 vCPUs (Intel Xeon), summing to 6.6 min.", "r²SCAN+SOC single point with band energies (36 atoms, 32 k-points, bands at 12 k-points): 11 min on 16 vCPUs (Intel Xeon).", "Together these used 16 vCPU-hours."]}}